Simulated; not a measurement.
{"formula": "NbCoRu2", "space_group": "P4/mmm", "property": "relaxed structure and formation energy", "method": {"name": "r²SCAN", "program": "dft", "known_error": "On magnetic metals in our tests, it missed measured formation enthalpies by 0.08 eV per atom and volumes by 2% on average. Its competing phases and elements may have used any of our builds. Put on one zero, their energies agreed within 0.13 meV per atom in nine of ten, but about one magnetic run in fifty ended in another state."}, "notes": ["A learned potential took the relaxation's first steps, and DFT finished it. No distortion of lower symmetry was looked for, except any that an order of spins or orbitals brings, so the crystal may be unstable against one.", "The hull is built from a list of measured and predicted phases of these elements, in the same method. Most of those were relaxed by a learned potential and then loosely by DFT, which in a few left the potential's cell as it was.", "In our tests the cohesive energies of 22 transition metals missed by 0.4 eV per atom on average, and a compound carries its elements' errors in proportion.", "The states at the Fermi level are averaged over about 0.1 eV.", "The formation energy is relative to bcc Nb, ferromagnetic fcc Co (lower in r²SCAN than its usual form) and hcp Ru.", "r²SCAN puts the magnetic metals Cr, Fe and Co too low in energy beside many of their compounds, so one that has been made can seem unstable, most of all where that element is among its competing phases. In our tests, the formation energies of CoSb, Co₂P, Zr₂Co, HfCo₂, FeGe, FeSi and Cr₃Si lay about 0.1 to 0.2 eV per atom above measured ones, but those of Pt's alloys with Cr or Fe (CrPt₃, FePt, FePt₃ and Fe₃Pt) lay about as far below.", "r²SCAN can give a metal moments that are too large, or that the real one lacks, and can choose the wrong order."], "caution": "Some of these results are doubtful; see the notes after them.", "structure": {"cell": {"a": 3.842, "c": 3.739}, "sites": [["Nb", "1a", 0, 0, 0], ["Co", "1c", 0.5, 0.5, 0], ["Ru", "2e", 0, 0.5, 0.5]], "relaxed_in": "r²SCAN", "before_relaxation": {"source": "a calculated one from the Alexandria database", "space_group": "P4/mmm", "cell": {"a": 3.821, "c": 3.842}, "sites": [["Nb", "1a", 0, 0, 0], ["Co", "1c", 0.5, 0.5, 0], ["Ru", "2e", 0, 0.5, 0.5]]}}, "values": {"formation_energy_eV_per_atom": -0.113, "energy_above_hull_meV_per_atom": 82, "cohesive_energy_eV_per_atom": 6.05, "band_gap_eV": 0.0, "states_at_fermi_level_per_eV_per_atom": 0.9, "unenhanced_sommerfeld_coefficient_mJ_per_K2_per_mol_of_atoms": 2.11, "density_g_per_cm3": 10.65, "volume_Å3_per_atom": 13.8, "magnetic_order": "antiferromagnetic", "kind_of_order_is_decided_in_this_method": true, "net_moment_μB_per_formula_unit": 0.0, "dimensions_of_bonding": 3, "is_polar": false, "nearest_neighbours_Å": {"Co–Ru": 2.68, "Nb–Ru": 2.68}, "neighbours": {"Nb": "8 Ru at 2.68 Å and 4 Co at 2.72 Å [cuboctahedron]", "Co": "8 Ru at 2.68 Å and 4 Nb at 2.72 Å [cuboctahedron]", "Ru": "4 Nb at 2.68 Å, 4 Co at 2.68 Å and 4 Ru at 2.72 Å [cuboctahedron]"}, "shortest_distances_of_other_pairs_Å": {"Nb–Nb": 3.74, "Co–Co": 3.74}, "lowest_mixture_of_other_formulas": [{"formula": "Nb3Ru5", "space_group": "Pbam", "share_of_atoms": 0.667, "formation_energy_eV_per_atom": -0.292, "structure_is_from": "our own calculations"}, {"formula": "Co", "share_of_atoms": 0.25}, {"formula": "Ru", "share_of_atoms": 0.083}], "energy_above_that_mixture_meV_per_atom": 82}, "notes_on_the_results": {"notes": ["Another structure of this formula, one built by analogy with a form of NbMnRu₂, in space group Fm-3m, lies 53 meV per atom above the crystal.", "In its magnetic order, a distortion strains the crystal by up to 0.6%, which is averaged out in the structure that is given."]}, "run_times": {"relaxation_and_ground_state": ["The learned potential PET-OMat, first guess at the structure, which DFT may not use (4 atoms): 10 s on 4 vCPUs (Intel Xeon).", "r²SCAN single point, 9 runs: from 6 s (4 atoms, 768 k-points, light settings) to 20 s (8 atoms, 384 k-points, spin-polarised, light settings) on 4 vCPUs, summing to 1.9 min.", "r²SCAN single point (8 atoms, 800 k-points, spin-polarised): 14 s on 16 vCPUs (AMD EPYC).", "r²SCAN relaxation (4 atoms, 686 k-points, spin-polarised, 7 steps): 21 s on 4 vCPUs (Intel Xeon).", "r²SCAN relaxation, 4 runs (spin-polarised): from 9 s (8 atoms, 320 k-points, 6 steps) to 19 s (8 atoms, 800 k-points, 4 steps) on 16 vCPUs (AMD EPYC), summing to 56 s.", "r²SCAN single point with band energies (8 atoms, 800 k-points, bands at 304 k-points, spin-polarised): 23 s on 16 vCPUs (AMD EPYC).", "Together these used 35 vCPU-minutes."]}}